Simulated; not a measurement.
{"formula": "BaCa2ZnSe4", "space_group": "Cmcm", "property": "relaxed structure and formation energy", "method": {"name": "r²SCAN+rVV10", "program": "dft", "known_error": "On compounds with a large volume per atom in our tests, it missed measured formation enthalpies by 0.06 eV per atom and volumes by 1.7% on average. Its competing phases and elements may have used one too. Put on one zero, their energies agreed within 0.13 meV per atom in nine of ten, but about one magnetic run in fifty ended in another state."}, "notes": ["A learned potential took the relaxation's first steps, and DFT finished it. No distortion of lower symmetry was looked for, except any that an order of spins or orbitals brings, so the crystal may be unstable against one.", "The hull is built from a list of measured and predicted phases of these elements, in the same method. Most of those were relaxed by a learned potential and then loosely by DFT, which in a few left the potential's cell as it was.", "A label such as Se1 counts that element's sites, in the structure's order.", "The formation energy is relative to bcc Ba, fcc Ca, hcp Zn and trigonal Se.", "Our list of phases has no other structure of this formula, so none was compared.", "The gap in r²SCAN+rVV10 is typically 20 to 30% too narrow, by our tests."], "structure": {"cell": {"a": 4.196, "b": 14.193, "c": 14.485}, "sites": [["Ba", "4c", 0, 0.1139, 0.25], ["Ca", "8f", 0, 0.3706, 0.0529], ["Zn", "4c", 0, 0.8395, 0.25], ["Se", "4a", 0, 0, 0], ["Se", "4c", 0, 0.4365, 0.25], ["Se", "8f", 0, 0.265, 0.6184]], "relaxed_in": "r²SCAN+rVV10", "before_relaxation": {"source": "a calculated one from the Alexandria database", "space_group": "Cmcm", "cell": {"a": 4.242, "b": 14.378, "c": 14.68}, "sites": [["Ba", "4c", 0, 0.1156, 0.25], ["Ca", "8f", 0, 0.3713, 0.053], ["Zn", "4c", 0, 0.8401, 0.25], ["Se", "4a", 0, 0, 0], ["Se", "4c", 0, 0.4375, 0.25], ["Se", "8f", 0, 0.2644, 0.6183]]}}, "values": {"formation_energy_eV_per_atom": -1.946, "energy_above_hull_meV_per_atom": 35, "cohesive_energy_eV_per_atom": 4.34, "band_gap_eV": 2.11, "gap_is_direct": false, "least_direct_gap_eV": 2.43, "density_g_per_cm3": 4.61, "volume_Å3_per_atom": 26.96, "magnetic_order": "none", "dimensions_of_bonding": 3, "is_polar": false, "nearest_neighbours_Å": {"Zn–Se": 2.41, "Ca–Se": 2.89, "Ba–Se": 3.28}, "neighbours": {"Ba": "8 Se (2 at 3.28, 4 at 3.31 and 2 at 3.97 Å) and 3 Zn (2 at 3.83 and 1 at 3.89 Å) [1 more Se at 4.58 Å]", "Ca": "6 Se at 2.89 to 3.01 Å [CaSe₆ octahedron, angles 84 to 96°]", "Zn": "4 Se (2 at 2.41 and 2 at 2.51 Å) [ZnSe₄ tetrahedron, angles 104 to 113°]", "Se1": "4 Ca at 2.89 Å and 2 Ba at 3.97 Å", "Se2": "2 Zn at 2.51 Å (113° apart), 2 Ca at 3.01 Å and 2 Ba at 3.28 Å", "Se3": "1 Zn at 2.41 Å, 3 Ca (1 at 2.90 and 2 at 3.00 Å) and 2 Ba at 3.31 Å"}, "shortest_distances_of_other_pairs_Å": {"Ca–Zn": 3.57, "Ca–Ca": 3.98}, "lowest_mixture_of_other_formulas": [{"formula": "CaSe", "space_group": "Fm-3m", "share_of_atoms": 0.5, "formation_energy_eV_per_atom": -2.337, "structure_is_from": "the Materials Project"}, {"formula": "Ba2ZnSe3", "space_group": "Pnma", "share_of_atoms": 0.375, "formation_energy_eV_per_atom": -1.89, "structure_is_from": "the Materials Project"}, {"formula": "ZnSe", "space_group": "F-43m", "share_of_atoms": 0.125, "formation_energy_eV_per_atom": -0.828, "structure_is_from": "the Materials Project"}], "energy_above_that_mixture_meV_per_atom": 35}, "notes_on_the_results": {"notes": ["Through its 8 Se, Ba shares faces with 2 Ba, edges with 10 Ca and 3 Zn, and corners with 2 Ba, 4 Ca and 2 Zn. Through its 6 Se, Ca shares edges with 5 Ba, 5 Ca and 2 Zn, and corners with 2 Ba, 3 Ca (Ca–Se–Ca 144 to 180°) and 1 Zn. Through its 4 Se, Zn shares edges with 3 Ba and 4 Ca, and corners with 2 Ba, 2 Ca and 2 Zn (Zn–Se–Zn 113°).", "No moments survive from a start with parallel spins.", "The band gap is indirect, from Γ to the zone-boundary point k = (0, 1, 0). The least direct gap lies at a point near k = (0, 0.78, 0). Here k is in the reciprocal axes of the conventional cell."]}, "run_times": {"relaxation_and_ground_state": ["The learned potential PET-MAD, first guess at the structure, which DFT may not use (16 atoms): 14 s on 4 vCPUs (AMD EPYC).", "r²SCAN+rVV10 single point (16 atoms, 24 k-points, spin-polarised): 23 s on 4 vCPUs (AMD EPYC).", "r²SCAN+rVV10 single point (16 atoms, 96 k-points): 15 s on 16 vCPUs (AMD EPYC).", "r²SCAN+rVV10 relaxation (16 atoms, 24 k-points, 5 steps): 17 s on 16 vCPUs (AMD EPYC).", "r²SCAN+rVV10 single point with band energies, 2 runs (16 atoms, 24 k-points): 9 s (bands at 20 k-points) and 16 s (bands at 60 k-points) on 16 vCPUs (AMD EPYC).", "Together these used 18 vCPU-minutes."]}}